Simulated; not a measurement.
{"formula": "Hf4GaPN2", "space_group": "P-6m2", "property": "electric field gradients and quadrupole couplings", "method": {"name": "r²SCAN", "program": "dft", "known_error": "In our tests on 74 crystals, 83 quadrupole couplings of various elements lay typically 10% from the measured ones, and within 25% four times in five, though small ones can be far off."}, "notes": ["The gradients are for atoms at rest. Vzz is the tensor's principal value of largest size. A coupling is the size of eQVzz/h, for the isotope's tabulated quadrupole moment Q (Stone, IAEA, INDC(NDS)-0833, 2021). A site's number counts its element's sites in the structure's order.", "Spin–orbit coupling is left out, which can move the gradients at and beside Hf. In our tests it moved some heavy elements' by next to nothing, and Bi's in Bi₂Se₃ by over half."], "caution": "Some of these results are doubtful; see the notes after them.", "structure": {"cell": {"a": 3.29, "c": 12.805}, "sites": [["Hf", "2g", 0, 0, 0.3625], ["Hf", "2h", "1/3", "2/3", 0.1689], ["Ga", "1a", 0, 0, 0], ["P", "1d", "1/3", "2/3", 0.5], ["N", "2i", "2/3", "1/3", 0.2631]], "relaxed_in": "r²SCAN", "starting_structure": "a calculated one from the Open Quantum Materials Database"}, "values": {"sites": {"Hf1": {"Vzz_1e21_V_per_m2": -3.62, "asymmetry": 0.0, "isotope": "177Hf", "quadrupole_coupling_size_MHz": 295, "highest_NQR_line_MHz": 63.3}, "Hf2": {"Vzz_1e21_V_per_m2": 5.29, "asymmetry": 0.0, "isotope": "177Hf", "quadrupole_coupling_size_MHz": 431, "highest_NQR_line_MHz": 92.3}, "Ga": {"Vzz_1e21_V_per_m2": -15.5, "asymmetry": 0.0, "Vzz_axis": "along c", "isotope": "69Ga", "quadrupole_coupling_size_MHz": 64.0, "highest_NQR_line_MHz": 32.0}, "P": {"Vzz_1e21_V_per_m2": 1.05, "asymmetry": 0.0}, "N": {"Vzz_1e21_V_per_m2": -0.2, "asymmetry": 0.0, "isotope": "14N", "quadrupole_coupling_size_MHz": 0.1, "highest_NQR_line_MHz": 0.075}}}, "ground_state": {"method": "r²SCAN", "program": "dft", "energy_above_hull_meV_per_atom": 96, "magnetic_order": "none"}, "notes_on_the_results": {"notes": ["By Löwdin's projections, Ga's p orbital along the axis of Vzz holds 1.06 electrons, and the two across it 0.64 each on average. These counts move charge from anions to cations, so they compare only between sites with like neighbours, and to about 0.03 electron. In our tests such counts followed large changes of a gradient, but not always those of about 10%.", "At Hf1, Hf2, P and N, a coarser mesh of k-points may change the gradient by up to a quarter, or by 0.04 × 10²¹ V/m² where it is small."]}, "run_times": {"this_property": ["r²SCAN single point with electric field gradients (8 atoms, 4,375 k-points): 24 s on 16 vCPUs (AMD EPYC).", "r²SCAN single point with electric field gradients (8 atoms, 1,805 k-points): 33 s on 4 vCPUs (AMD EPYC).", "r²SCAN single point (8 atoms, 900 k-points): 36 s on 4 vCPUs (AMD EPYC).", "Together these used 11 vCPU-minutes."]}}